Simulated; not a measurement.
{"formula": "Hf3ZrNi2", "space_group": "Fmm2", "property": "relaxed structure and formation energy", "method": {"name": "r²SCAN", "program": "dft", "known_error": "On alloys and other crystals with few anions or none in our tests, it missed measured formation enthalpies by 0.05 eV per atom and volumes by 1.5% on average. Its competing phases and elements may have used any of our builds. Put on one zero, their energies agreed within 0.13 meV per atom in nine of ten, but about one magnetic run in fifty ended in another state."}, "notes": ["A learned potential took the relaxation's first steps, and DFT finished it. No distortion of lower symmetry was looked for, except any that an order of spins or orbitals brings, so the crystal may be unstable against one.", "The values with spin–orbit coupling rest on a further run, with no atom moved. All the others leave it out.", "The hull is built from a list of measured and predicted phases of these elements, in the same method. Most of those were relaxed by a learned potential and then loosely by DFT, which in a few left the potential's cell as it was.", "In our tests the cohesive energies of 22 transition metals missed by 0.4 eV per atom on average, and a compound carries its elements' errors in proportion.", "The states at the Fermi level are averaged over about 0.1 eV.", "A label such as Hf1 counts that element's sites, in the structure's order.", "The formation energy is relative to hcp Hf, ω-Zr (lower in r²SCAN than its usual form) and ferromagnetic fcc Ni."], "values": {"formation_energy_eV_per_atom": -0.315, "energy_above_hull_meV_per_atom": 26, "cohesive_energy_eV_per_atom": 6.0, "band_gap_eV": 0.0, "states_at_fermi_level_per_eV_per_atom": 0.74, "unenhanced_sommerfeld_coefficient_mJ_per_K2_per_mol_of_atoms": 1.73, "density_g_per_cm3": 11.53, "volume_Å3_per_atom": 17.86, "magnetic_order": "none", "formation_energy_with_spin_orbit_eV_per_atom": -0.322, "band_gap_with_spin_orbit_eV": 0.0, "states_at_fermi_level_with_spin_orbit_per_eV_per_atom": 0.72, "dimensions_of_bonding": 3, "is_polar": true, "nearest_neighbours_Å": {"Ni–Ni": 2.61, "Hf–Ni": 2.69, "Zr–Ni": 2.77}, "neighbours": {"Hf1": "4 Ni at 2.76 Å, 3 Zr (1 at 2.95 and 2 at 3.00 Å) and 8 Hf (2 at 3.31, 4 at 3.36 and 2 at 3.47 Å)", "Hf2": "4 Ni (2 at 2.69 and 2 at 2.70 Å), 7 Hf at 3.00 to 3.47 Å and 4 Zr (1 at 3.32, 2 at 3.35 and 1 at 3.46 Å)", "Zr": "4 Ni at 2.77 Å and 11 Hf at 2.95 to 3.46 Å", "Ni": "2 Ni at 2.61 Å, 6 Hf (2 at 2.69, 2 at 2.70 and 2 at 2.76 Å) and 2 Zr at 2.77 Å"}, "lowest_mixture_of_other_formulas": [{"formula": "HfNi", "space_group": "Cmcm", "share_of_atoms": 0.667, "formation_energy_eV_per_atom": -0.5, "structure_is_from": "the Materials Project"}, {"formula": "HfZr2", "space_group": "P6/mmm", "share_of_atoms": 0.25, "formation_energy_eV_per_atom": -0.03, "structure_is_from": "OQMD"}, {"formula": "Hf", "share_of_atoms": 0.083}], "energy_above_that_mixture_meV_per_atom": 26}, "structure": {"cell": {"a": 5.217, "b": 9.274, "c": 8.86}, "sites": [["Hf", "4a", 0, 0, 0], ["Hf", "8c", 0, 0.162, 0.3324], ["Zr", "4a", 0, 0, 0.6669], ["Ni", "8b", 0.25, 0.25, 0.0814]], "relaxed_in": "r²SCAN", "before_relaxation": {"source": "a calculated one from the Open Quantum Materials Database", "space_group": "Fmm2", "cell": {"a": 5.221, "b": 9.2, "c": 8.982}, "sites": [["Hf", "4a", 0, 0, 0], ["Hf", "8c", 0, 0.1633, 0.3362], ["Zr", "4a", 0, 0, 0.6733], ["Ni", "8b", 0.25, 0.25, 0.0847]]}}, "notes_on_the_results": {"notes": ["Another structure of this formula, one from Alexandria in space group Cmcm, lies 2 meV per atom below the crystal, which counts as a tie, and has nearly the same volume.", "No lower state came from starting with parallel or opposed spins."]}, "run_times": {"relaxation_and_ground_state": ["The learned potential PET-OMat, first guess at the structure, which DFT may not use (6 atoms): 11 s on 4 vCPUs (AMD EPYC).", "r²SCAN single point, 19 runs: from 14 s (6 atoms, 7×7×7 k-mesh, light settings) to 61 s (12 atoms, 180 k-points, spin-polarised, light settings) on 4 vCPUs (AMD EPYC), summing to 9.9 min.", "r²SCAN single point (6 atoms, 7×7×7 k-mesh, spin-polarised, light settings): 17 s on 16 vCPUs (AMD EPYC).", "r²SCAN relaxation (6 atoms, 360 k-points, 6 steps): 44 s on 4 vCPUs (AMD EPYC).", "r²SCAN single point with band energies (6 atoms, 432 k-points, bands at 313 k-points): 18 s on 16 vCPUs (AMD EPYC).", "r²SCAN single point with density of states (6 atoms, 6×6×6 k-mesh, 12×12×12 k-mesh for the density of states): 22 s on 4 vCPUs (AMD EPYC).", "r²SCAN+SOC single point with density of states (6 atoms, 6×6×6 k-mesh, 12×12×12 k-mesh for the density of states): 28 s on 16 vCPUs (AMD EPYC).", "Together these used 61 vCPU-minutes."]}}